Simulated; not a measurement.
{"formula": "HgIn2TeS3", "space_group": "P1", "property": "orbital make-up of the electronic states", "method": {"name": "r²SCAN+rVV10, with Löwdin's projections of the states", "program": "our DFT code", "known_error": "In our tests on 61 crystals, our DFT code and VASP agreed within 0.05 eV on a centre and 1 point on a share nine times in ten, but another choice of orbitals often changes a share by 10 to 60% of itself, and typically moves a centre by 0.1 eV, or by 0.3 for an early metal's d and 0.7 for a metal's p."}, "notes": ["Our DFT code projects the states on free atoms' orbitals, made orthogonal by Löwdin's method, and our own script averages over energy, so counts and shares are approximate.", "A shell's centre is the mean energy of the middle 80% of its filled states, over all its element's atoms, and its marks are the means around their 10% and 90% points. Its count includes its share of the bonds, so a formally empty shell has one too.", "Energies are from the valence-band top, and states are counted down to −17 eV. A shell may have gaps between its marks, so its centre is a mean and needn't be a level. Weight in a distant band can pull a mark far out, and the centre too.", "The shares of the highest filled and the lowest empty state are means over any states that are degenerate with them. Those within 0.3 eV can differ, since a flatter band nearby can outweigh that state.", "The rest of the states lies in shells that aren't named, such as most elements' outer s, or in no orbital, as between the atoms. Most metals' empty p shells aren't projected on, so their neighbours' counts and shares take in part of that weight.", "These states are calculated without spin–orbit coupling, which would split Hg 5d, In 5p and Te 5p.", "The remaining notes are on the crystal's structure and ground state.", "Without spin–orbit coupling, a narrow gap in r²SCAN+rVV10 of a compound of Sb, Te, Hg or Tl can be too wide as well as too narrow."], "values": {"filled_shells": {"Hg 5d": {"electrons_per_atom": 9.9, "centre_eV": -6.43, "lower_mark_eV": -6.7, "upper_mark_eV": -5.1}, "In 5s": {"electrons_per_atom": 1.0, "centre_eV": -6.18, "lower_mark_eV": -12.6, "upper_mark_eV": -3.4}, "In 5p": {"electrons_per_atom": 1.6, "centre_eV": null, "lower_mark_eV": null, "upper_mark_eV": -1.4}, "Te 5s": {"electrons_per_atom": 1.8, "centre_eV": -10.46, "lower_mark_eV": -11.2, "upper_mark_eV": -5.6}, "Te 5p": {"electrons_per_atom": 4.3, "centre_eV": -1.94, "lower_mark_eV": -5.1, "upper_mark_eV": -0.4}, "S 3p": {"electrons_per_atom": 4.7, "centre_eV": -2.44, "lower_mark_eV": -5.5, "upper_mark_eV": -0.7}}, "shares_within_0.3_eV_of_the_valence_band_top_percent": {"S 3p": 50, "Te 5p": 38, "In 5p": 4, "Hg 5d": 3, "Te 5s": 2, "In 5s": 1, "the rest": 3}, "shares_within_0.3_eV_of_the_conduction_band_bottom_percent": {"In 5s": 27, "S 3p": 20, "Te 5p": 13, "Te 5s": 3, "In 5p": 2, "the rest": 35}, "shares_of_the_highest_filled_state_percent": {"S 3p": 54, "Te 5p": 34, "In 5p": 4, "Hg 5d": 3, "Te 5s": 2, "the rest": 3}, "shares_of_the_lowest_empty_state_percent": {"In 5s": 30, "S 3p": 15, "Te 5p": 12, "Te 5s": 4, "In 5p": 1, "the rest": 38}}, "structure": {"cell": {"a": 5.813, "b": 5.887, "c": 6.91, "alpha": 112.84, "beta": 112.84, "gamma": 91.95}, "sites": [["Hg", "1a", 0, 0, 0], ["In", "1a", 0.4971, 0.4918, 0.996], ["In", "1a", 0.754, 0.2675, 0.5102], ["Te", "1a", 0.3538, 0.8519, 0.3048], ["S", "1a", 0.1239, 0.1266, 0.7328], ["S", "1a", 0.6029, 0.6217, 0.7345], ["S", "1a", 0.8724, 0.3886, 0.2506]], "relaxed_in": "r²SCAN+rVV10", "starting_structure": "a calculated one from the Open Quantum Materials Database"}, "ground_state": {"method": "r²SCAN+rVV10", "program": "our DFT code", "energy_above_hull_meV_per_atom": 67, "magnetic_order": "none"}, "notes_on_the_results": {"notes": ["Part of In 5p lies far down, among the s bands, which pull its lower mark down to −12.4 eV, and can pull its centre too, which comes out at −5.30 eV, so neither is given as a value."]}, "run_times": {"this_property": ["Our DFT code, r²SCAN+rVV10 single point with density of states (7 atoms, 5×5×5 k-mesh, 1,210-point k-mesh for the density of states): 95 s on 16 vCPUs (Intel Xeon)."]}}